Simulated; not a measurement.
{"formula": "BaYAgSe3", "space_group": "Cmcm", "property": "point defect", "of": {"defect": "Ba on Ag's site"}, "method": {"name": "HSE06 supercell at one k-point, with the atoms held where r²SCAN+rVV10 left them after a search in PBEsol, and corrected for its size", "program": "VASP 6.6.1, with our DFT code for the band gap and the permittivities, and pydefect 0.10.1 for the correction", "known_error": "This sort of defect wasn't checked systematically, but donors' levels deeper than 0.1 eV were 0.3 eV from measured ones on average, and anion vacancies' 0.5 eV."}, "notes": ["Charges from +1 to −1 were calculated, in a supercell of 48 atoms whose images lie 9.5 Å apart. There, at one mean-value k-point, away from Γ, VASP relaxed eight defect structures with PBEsol, and then, with r²SCAN+rVV10, the best at each charge that the defect held. A relaxation stops, often at its first step in the second functional, once it is predicted to gain under 4 meV more in the first or 8 meV in the second, and that gain is counted. One that runs out of steps may have up to 50 meV left. The size correction (after Kumagai and Oba) uses a static permittivity of 12.8 to 16.5 by axis.", "Only the nearest neighbours are listed, so longer bonds may be left out.", "A shallow level's depth isn't the hybrid's own, since the model takes its mass and permittivity from the study in r²SCAN.", "The remaining notes are on the crystal's structure and ground state.", "r²SCAN+rVV10 puts Cu's and Ag's filled d levels too high, so such a compound's gap is typically 0.6 to 1.1 eV too narrow, and can close."], "caution": "Some of these results are doubtful; see the notes after them.", "structure": {"cell": {"a": 4.253, "b": 14.098, "c": 10.678}, "sites": [["Ag", "4c", 0, 0.4682, 0.25], ["Ba", "4c", 0, 0.7503, 0.25], ["Y", "4a", 0, 0, 0], ["Se", "4c", 0, 0.0787, 0.25], ["Se", "8f", 0, 0.3629, 0.0494]], "relaxed_in": "r²SCAN+rVV10", "starting_structure": "a measured one from the Crystallography Open Database"}, "values": {"host_band_gap_eV": 2.07, "stable_charges": [1, 0], "transition_levels": [{"charges": "+1/0", "above_valence_band_eV": 2.03, "below_conduction_band_eV": 0.04, "kind": "shallow donor"}]}, "ground_state": {"method": "r²SCAN+rVV10", "program": "our DFT code", "energy_above_hull_meV_per_atom": 0, "magnetic_order": "none"}, "notes_on_the_results": {"notes": ["VASP then ran HSE06 on two of the defect's structures and on the perfect cell, with the atoms held. Those are the states that were stable in r²SCAN or might become so, and the hybrid hasn't tested any other charge. The valence-band top is the perfect cell's highest level, moved by r²SCAN's step from its k-point to the true top, and the gap of 2.1 eV is HSE06's by our DFT code.", "As the Fermi level rises through the gap, the defect's charge goes from +1 to 0. (+1/0) is shallow: no deeper state of its electron was found, and a hydrogen-like model with a calculated band mass of 0.67 free-electron masses binds it by roughly 0.04 eV. No negative state was found to be stable in the gap.", "Counting from the valence-band top, the study from r²SCAN+rVV10's energies, in the same gap, has (+1/0) shallow, about 0.04 eV from the conduction-band bottom by a hydrogen-like model.", "At a charge of +1, it has 4 Se at 2.85 to 2.94 Å, where Ag had 4 Se at 2.61 to 2.64 Å.", "In HSE06 some of the charge is in a band at a charge of 0, so that state is left out.", "At a charge of −1 the extra electrons spread widely from each of the search's usual starting structures that settled in PBEsol, whose conduction band lies too low. So four distorted starting structures were relaxed again at a k-point where that band lies 0.45 eV higher. None gave a settled structure with those electrons localised in the gap. A DX centre isn't ruled out.", "These further numbers aren't settled. A state at a charge of 0 isn't counted, since some of the charge is in a band. If it is counted, then by HSE06's own states, at +1 and 0, (+1/0) lies 0.08 eV inside the conduction band. The energy of so spread an electron depends on the cell. At its one k-point, the perfect crystal's lowest empty level lies 0.34 eV above the conduction-band bottom, and the electron gains up to 0.10 eV by exchange with itself."]}, "run_times": {"this_property": ["Our DFT code, r²SCAN single point, 2 runs (12 atoms): 15 s (48 k-points) and 25 s (144 k-points) on 4 vCPUs (AMD EPYC).", "Our DFT code, r²SCAN single point with band energies (12 atoms, 48 k-points, bands at 52 k-points): 10 s on 16 vCPUs (AMD EPYC).", "Our DFT code, r²SCAN single point with band energies, 2 runs (12 atoms): 11 s (48 k-points, bands at 8 k-points) and 13 s (81 k-points, bands at 4 k-points) on 4 vCPUs (AMD EPYC).", "Our DFT code, HSE06 single point (12 atoms, 48 k-points): 1.8 min on 16 vCPUs (AMD EPYC).", "Our DFT code, r²SCAN DFPT Γ-point phonons, permittivity and Born charges with their ground state (12 atoms, 81 k-points, further k-points of its own for the field's response): 76 s on 16 vCPUs (AMD EPYC).", "pydefect, finite-size charge corrections, 8 runs: 2 to 3 s each on 4 vCPUs, summing to 17 s.", "Its runs, timed or not, include those on the perfect crystal, and the semilocal search for the defect's structures."]}}